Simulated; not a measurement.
{"formula": "BaZn2As2", "space_group": "I4/mmm", "property": "band gap", "method": {"name": "HSE06, without phonons or spin–orbit coupling, but for the values that name the coupling", "program": "dft"}, "notes": ["The change that spin–orbit coupling makes to the gap is from HSE06 made self-consistent with it.", "In our tests on 16 gaps under 4 eV, HSE06 with the coupling was 0.2 eV narrower than measured on average, and it can be 1 eV narrower in an ionic crystal.", "Coordinates of k are in the reciprocal axes of the conventional cell.", "The remaining notes are on the crystal's structure and ground state.", "A real form can lie above another if it is made at high pressure or temperature. DFT can also misrank two forms, as r²SCAN puts rutile above anatase, and hcp Co above bcc."], "caution": "The crystal's structure or ground state is in some doubt; see the notes after the results.", "values": {"band_gap_eV": 0.33, "gap_type": "indirect", "valence_top_at": "Γ", "conduction_bottom_at": "zone-boundary point k = (0, 0, 1)", "least_direct_gap_eV": 0.82, "least_direct_gap_at": "Γ", "band_gap_with_spin_orbit_eV": 0.27, "least_direct_gap_with_spin_orbit_eV": 0.76}, "measured": ["The measured band gap is 0.23 eV, from 190 to 310 K, from the intrinsic electrical conductivity, on a polycrystal, taken here to be of the form with space group I4/mmm (Xiao et al., arXiv:1502.03522, 2015).", "A measured gap includes the effects of vibrations and of spin–orbit coupling, which usually narrow it, and an optical one is lower again by the exciton's binding. Where the gap is indirect, a value that isn't said to be direct or indirect may be the lowest direct gap.", "Measured: band gap 0.23 eV (tetragonal ThCr2Si2-type (beta), ceramic, four-probe dc conductivity)."], "structure": {"cell": {"a": 4.113, "c": 13.636}, "sites": [["Ba", "2a", 0, 0, 0], ["Zn", "4d", 0, 0.5, 0.25], ["As", "4e", 0, 0, 0.3617]], "relaxed_in": "r²SCAN", "starting_structure": "a calculated one from the Materials Project"}, "ground_state": {"method": "r²SCAN", "program": "dft", "energy_above_hull_meV_per_atom": 28, "band_gap_eV": 0.0, "magnetic_order": "none"}, "notes_on_the_results": {"notes": ["The remaining notes are on the crystal's structure and ground state.", "The crystal lies 28 meV per atom above another structure of this formula, a measured one (COD 7221354) in space group Pnma.", "The ground state's bands, in r²SCAN, touch or overlap only slightly, and that functional can close a real gap."], "on_the_method": {"known_error": "In our tests on 27 semiconductors to which it gave under 1 eV, HSE06 missed the measured gap by 0.2 eV on average."}}, "run_times": {"this_property": ["HSE06 single point with band energies, 2 runs (5 atoms, 147 k-points): 13 s (bands at 4 k-points) and 18 s (bands at 3 k-points) on 16 vCPUs (AMD EPYC).", "r²SCAN+SOC single point with band energies (5 atoms, 243 k-points, with a search for the band edges over many further k-points): 6 s on 16 vCPUs (AMD EPYC).", "HSE06+SOC single point with band energies, 2 runs (5 atoms, 147 k-points): 90 s (bands at 1 k-point) and 1.8 min (bands at 3 k-points) on 16 vCPUs (AMD EPYC).", "Together these used 62 vCPU-minutes."]}}